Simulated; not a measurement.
{"formula": "La4Bi2N", "space_group": "P2_1/m", "property": "Bader charges", "method": {"name": "r²SCAN+rVV10, with Bader's analysis of the density", "program": "our DFT code", "known_error": "In our tests on over 100 crystals, our DFT code's and VASP's mean charges of an element differed by 0.01 e in the median, and by about 0.3 e at most, in perchlorates, where our DFT code's match a calculation with all the electrons."}, "notes": ["Sites are numbered by element in the order of the structure's list, and are given only where an element's atoms differ by 0.05 e or more.", "A Bader charge is not an oxidation state: in a salt it's usually smaller, and in an alloy it also counts how the atoms share the space.", "Our own script averages the atoms' charges, and gives any maximum of the density on a bond between two like atoms of a non-metal or metalloid to those atoms.", "Electrons between the atoms, as in an electride, count as an atom's unless the density has a maximum there.", "The values leave out spin–orbit coupling.", "The remaining notes are on the crystal's structure and ground state.", "r²SCAN+rVV10 can give a metal moments that are too large, or that the real one lacks, and can choose the wrong order."], "structure": {"cell": {"a": 7.075, "b": 6.864, "c": 9.576, "beta": 108.48}, "sites": [["La", "2e", 0.0822, 0.25, 0.3471], ["La", "2e", 0.1631, 0.25, 0.9561], ["La", "4f", 0.4858, 0.0123, 0.7152], ["Bi", "2e", 0.7144, 0.25, 0.0402], ["Bi", "2e", 0.8213, 0.25, 0.5872], ["N", "2e", 0.302, 0.25, 0.2095]], "relaxed_in": "r²SCAN+rVV10", "starting_structure": "a calculated one from the Alexandria database"}, "values": {"mean_charges_e": {"La": 1.29, "Bi": -1.72, "N": -1.71}, "charges_of_unlike_sites_e": {"La1": 1.41, "La2": 1.43, "La3": 1.16, "Bi1": -1.68, "Bi2": -1.76}, "mean_basin_volumes_Å3": {"La": 27.5, "Bi": 47.5, "N": 15.8}}, "ground_state": {"method": "r²SCAN+rVV10", "program": "our DFT code", "energy_above_hull_meV_per_atom": 73, "magnetic_order": "ferromagnetic", "kind_of_order_is_decided_in_this_method": false}, "run_times": {"this_property": ["Our DFT code, r²SCAN+rVV10 single point with Bader charges (14 atoms, 200 k-points, spin-polarised): 2.5 min on 16 vCPUs (AMD EPYC)."]}}